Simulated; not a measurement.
{"formula": "NiCuZn2", "space_group": "Pmmn", "property": "relaxed structure and formation energy", "method": {"name": "r²SCAN", "program": "dft", "known_error": "On alloys and other crystals with few anions or none in our tests, it missed measured formation enthalpies by 0.05 eV per atom and volumes by 1.5% on average. Its competing phases and elements may have used any of our builds. Put on one zero, their energies agreed within 0.13 meV per atom in nine of ten, but about one magnetic run in fifty ended in another state."}, "notes": ["A learned potential took the relaxation's first steps, and DFT finished it. No distortion of lower symmetry was looked for, except any that an order of spins or orbitals brings, so the crystal may be unstable against one.", "The hull is built from a list of measured and predicted phases of these elements, in the same method. Most of those were relaxed by a learned potential and then loosely by DFT, which in a few left the potential's cell as it was.", "In our tests the cohesive energies of 22 transition metals missed by 0.4 eV per atom on average, and a compound carries its elements' errors in proportion.", "The states at the Fermi level are averaged over about 0.1 eV.", "The formation energy is relative to ferromagnetic fcc Ni, fcc Cu and hcp Zn."], "structure": {"origin_choice": 2, "cell": {"a": 4.185, "b": 5.294, "c": 4.329}, "sites": [["Ni", "2a", 0.25, 0.25, 0.1905], ["Cu", "2b", 0.25, 0.75, 0.1838], ["Zn", "4e", 0.25, 0.4997, 0.6935]], "relaxed_in": "r²SCAN", "before_relaxation": {"source": "a calculated one from the Alexandria database", "space_group": "Pmmn", "origin_choice": 2, "cell": {"a": 4.248, "b": 5.434, "c": 4.344}, "sites": [["Ni", "2a", 0.25, 0.25, 0.1999], ["Cu", "2b", 0.25, 0.75, 0.1932], ["Zn", "4e", 0.25, 0.5, 0.7024]]}}, "values": {"formation_energy_eV_per_atom": -0.169, "energy_above_hull_meV_per_atom": 13, "cohesive_energy_eV_per_atom": 3.04, "band_gap_eV": 0.0, "states_at_fermi_level_per_eV_per_atom": 0.37, "unenhanced_sommerfeld_coefficient_mJ_per_K2_per_mol_of_atoms": 0.86, "density_g_per_cm3": 8.76, "volume_Å3_per_atom": 11.99, "magnetic_order": "none", "dimensions_of_bonding": 3, "is_polar": false, "nearest_neighbours_Å": {"Cu–Zn": 2.5, "Ni–Zn": 2.53}, "neighbours": {"Ni": "8 Zn (6 at 2.53 and 2 at 2.55 Å) and 4 Cu at 2.65 Å [anticuboctahedron]", "Cu": "8 Zn (2 at 2.50, 4 at 2.53 and 2 at 2.57 Å) and 4 Ni at 2.65 Å [anticuboctahedron]", "Zn": "4 Cu (1 at 2.50, 2 at 2.53 and 1 at 2.57 Å), 4 Ni (3 at 2.53 and 1 at 2.55 Å) and 4 Zn (1 at 2.64, 1 at 2.65 and 2 at 2.68 Å) [anticuboctahedron]"}, "shortest_distances_of_other_pairs_Å": {"Cu–Cu": 3.73, "Ni–Ni": 3.76}, "lowest_mixture_of_other_formulas": [{"formula": "NiZn", "space_group": "P4/mmm", "share_of_atoms": 0.5, "formation_energy_eV_per_atom": -0.254, "structure_is_from": "the Materials Project"}, {"formula": "Cu5Zn8", "space_group": "I-43m", "share_of_atoms": 0.342, "formation_energy_eV_per_atom": -0.126, "structure_is_from": "the Materials Project"}, {"formula": "Cu3Zn", "space_group": "Pm-3m", "share_of_atoms": 0.158, "formation_energy_eV_per_atom": -0.076, "structure_is_by_analogy": true}], "energy_above_that_mixture_meV_per_atom": 13}, "notes_on_the_results": {"notes": ["Another structure of this formula, one from the Materials Project in space group P4/mmm, lies 4 meV per atom below the crystal, which counts as a tie, and has nearly the same volume.", "No lower state came from starting with parallel or opposed spins."]}, "run_times": {"relaxation_and_ground_state": ["The learned potential PET-OMat, first guess at the structure, which DFT may not use (8 atoms): 8 s on 4 vCPUs (Intel Xeon).", "r²SCAN single point, 10 runs (8 atoms): from 11 s (96 k-points, spin-polarised) to 34 s (350 k-points, spin-polarised, light settings) on 4 vCPUs (Intel Xeon), summing to 3.1 min.", "r²SCAN single point, 4 runs (16 atoms, spin-polarised, light settings): from 16 s (160 k-points) to 31 s (6×6×6 k-mesh) on 16 vCPUs (Intel Xeon), summing to 82 s.", "r²SCAN relaxation, 2 runs (8 atoms, 5 steps): 8 s (360 k-points) and 14 s (896 k-points) on 16 vCPUs (Intel Xeon).", "r²SCAN single point with band energies (8 atoms, 480 k-points, bands at 380 k-points): 11 s on 16 vCPUs (Intel Xeon).", "Together these used 43 vCPU-minutes."]}}